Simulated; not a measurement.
{"series": "Responses to fields and strains: AlN with n B on cation sites, in a cell of 48 formula units, with the dopants in quasi-random arrangement 3, stress-free", "what_changes": "the number n", "about": "These values are gathered from the members' own records, and the series may have further members that aren't given here. A pair of members is compared in the methods that have both. The methods disagree on it if two put it in opposite orders, each by more than any stated margin, and it's otherwise too close to tell if one is within that margin. Signs are counted likewise. A percentage is null where the mean size is within the margin. Agreement between methods doesn't show that they're right.", "quantities": [{"quantity": "the wurtzite phase's static permittivity along c", "methods_and_checks": ["DFT, for one domain at 0 K, from structures that the learned potential PET-MAD proposed. Each functional has its own relaxations. Against measurements, the static permittivity of stress-free cells in r²SCAN+rVV10 had errors of −35 to +15% (9 values) in AlN and its alloys."], "members": [{"member": "n = 0 (Al48N48)", "r²SCAN+rVV10": 9.15, "r²SCAN": 9.17, "PBEsol": 9.79, "LDA": 9.53, "HSE06": 9.15}, {"member": "n = 4 (Al44B4N48)", "r²SCAN+rVV10": 9.54, "r²SCAN": 9.58, "PBEsol": 10.12, "LDA": 9.83, "HSE06": 9.46}, {"member": "n = 8 (Al40B8N48)", "r²SCAN+rVV10": 9.79, "r²SCAN": 9.84, "PBEsol": 10.33, "LDA": 10.03, "HSE06": 9.65}, {"member": "n = 12 (Al36B12N48)", "r²SCAN+rVV10": 10.1, "r²SCAN": 10.07, "PBEsol": 11.04, "LDA": 10.41, "HSE06": 9.88}], "agreement": {"margin": 0.05, "all methods": {"on_each_member's_sign": {"agree": 4, "disagree": 0}, "on_each_pair's_order": {"agree": 6, "disagree": 0}}, "r²SCAN against r²SCAN+rVV10": {"on_each_member's_sign": {"agree": 4, "disagree": 0}, "on_each_pair's_order": {"agree": 6, "disagree": 0}, "mean_difference": 0.02, "mean_absolute_difference_as_percent_of_the_mean_size": 0.4, "mean_absolute_difference_in_changes_between_members_as_percent_of_their_mean_size": 8.4}, "PBEsol against r²SCAN+rVV10": {"on_each_member's_sign": {"agree": 4, "disagree": 0}, "on_each_pair's_order": {"agree": 6, "disagree": 0}, "mean_difference": 0.675, "mean_absolute_difference_as_percent_of_the_mean_size": 7.0, "mean_absolute_difference_in_changes_between_members_as_percent_of_their_mean_size": 40.6}, "LDA against r²SCAN+rVV10": {"on_each_member's_sign": {"agree": 4, "disagree": 0}, "on_each_pair's_order": {"agree": 6, "disagree": 0}, "mean_difference": 0.305, "mean_absolute_difference_as_percent_of_the_mean_size": 3.2, "mean_absolute_difference_in_changes_between_members_as_percent_of_their_mean_size": 14.2}, "HSE06 against r²SCAN+rVV10": {"on_each_member's_sign": {"agree": 4, "disagree": 0}, "on_each_pair's_order": {"agree": 6, "disagree": 0}, "mean_difference": -0.11, "mean_absolute_difference_as_percent_of_the_mean_size": 1.1, "mean_absolute_difference_in_changes_between_members_as_percent_of_their_mean_size": 23.2}}}, {"quantity": "the wurtzite phase's e33, in C/m²", "methods_and_checks": ["DFT, for one domain at 0 K, from structures that the learned potential PET-MAD proposed. Each functional has its own relaxations. Against measurements, the constants e of stress-free cells in r²SCAN+rVV10 had errors of −13 to +24% (14 values) in AlN and its alloys."], "members": [{"member": "n = 0 (Al48N48)", "r²SCAN+rVV10": 1.51, "r²SCAN": 1.46, "PBEsol": 1.59, "LDA": 1.64, "HSE06": 1.53}, {"member": "n = 4 (Al44B4N48)", "r²SCAN+rVV10": 1.42, "r²SCAN": 1.37, "PBEsol": 1.53, "LDA": 1.6, "HSE06": 1.47}, {"member": "n = 8 (Al40B8N48)", "r²SCAN+rVV10": 1.43, "r²SCAN": 1.38, "PBEsol": 1.56, "LDA": 1.62, "HSE06": 1.49}, {"member": "n = 12 (Al36B12N48)", "r²SCAN+rVV10": 1.54, "r²SCAN": 1.47, "PBEsol": 1.79, "LDA": 1.78, "HSE06": 1.58}], "agreement": {"margin": 0.015, "all methods": {"on_each_member's_sign": {"agree": 4, "disagree": 0}, "on_each_pair's_order": {"agree": 4, "disagree": 0, "too_close_to_tell": 2}}, "r²SCAN against r²SCAN+rVV10": {"on_each_member's_sign": {"agree": 4, "disagree": 0}, "on_each_pair's_order": {"agree": 4, "disagree": 0, "too_close_to_tell": 2}, "mean_difference": -0.055, "mean_absolute_difference_as_percent_of_the_mean_size": 3.7, "mean_absolute_difference_in_changes_between_members_as_percent_of_their_mean_size": 13.6}, "PBEsol against r²SCAN+rVV10": {"on_each_member's_sign": {"agree": 4, "disagree": 0}, "on_each_pair's_order": {"agree": 5, "disagree": 0, "too_close_to_tell": 1}, "mean_difference": 0.143, "mean_absolute_difference_as_percent_of_the_mean_size": 9.7, "mean_absolute_difference_in_changes_between_members_as_percent_of_their_mean_size": 120.5}, "LDA against r²SCAN+rVV10": {"on_each_member's_sign": {"agree": 4, "disagree": 0}, "on_each_pair's_order": {"agree": 5, "disagree": 0, "too_close_to_tell": 1}, "mean_difference": 0.185, "mean_absolute_difference_as_percent_of_the_mean_size": 12.5, "mean_absolute_difference_in_changes_between_members_as_percent_of_their_mean_size": 77.3}, "HSE06 against r²SCAN+rVV10": {"on_each_member's_sign": {"agree": 4, "disagree": 0}, "on_each_pair's_order": {"agree": 5, "disagree": 0, "too_close_to_tell": 1}, "mean_difference": 0.0425, "mean_absolute_difference_as_percent_of_the_mean_size": 2.9, "mean_absolute_difference_in_changes_between_members_as_percent_of_their_mean_size": 29.5}}}, {"quantity": "the wurtzite phase's d33 with its plane clamped, in pm/V", "methods_and_checks": ["DFT, for one domain at 0 K, from structures that the learned potential PET-MAD proposed. Each functional has its own relaxations. Against measurements, the constants d of stress-free cells in r²SCAN+rVV10 had errors of −22 to +28% (9 values) in AlN and its alloys."], "members": [{"member": "n = 0 (Al48N48)", "r²SCAN+rVV10": 3.92, "r²SCAN": 3.81, "PBEsol": 4.48, "LDA": 4.43, "HSE06": 4.02}, {"member": "n = 4 (Al44B4N48)", "r²SCAN+rVV10": 3.57, "r²SCAN": 3.46, "PBEsol": 4.15, "LDA": 4.13, "HSE06": 3.7}, {"member": "n = 8 (Al40B8N48)", "r²SCAN+rVV10": 3.49, "r²SCAN": 3.39, "PBEsol": 4.08, "LDA": 4.06, "HSE06": 3.64}, {"member": "n = 12 (Al36B12N48)", "r²SCAN+rVV10": 3.64, "r²SCAN": 3.49, "PBEsol": 4.57, "LDA": 4.32, "HSE06": 3.74}], "agreement": {"margin": 0.05, "all methods": {"on_each_member's_sign": {"agree": 4, "disagree": 0}, "on_each_pair's_order": {"agree": 4, "disagree": 1, "too_close_to_tell": 1}}, "r²SCAN against r²SCAN+rVV10": {"on_each_member's_sign": {"agree": 4, "disagree": 0}, "on_each_pair's_order": {"agree": 5, "disagree": 0, "too_close_to_tell": 1}, "mean_difference": -0.117, "mean_absolute_difference_as_percent_of_the_mean_size": 3.2, "mean_absolute_difference_in_changes_between_members_as_percent_of_their_mean_size": 11.0}, "PBEsol against r²SCAN+rVV10": {"on_each_member's_sign": {"agree": 4, "disagree": 0}, "on_each_pair's_order": {"agree": 5, "disagree": 1}, "mean_difference": 0.665, "mean_absolute_difference_as_percent_of_the_mean_size": 18.2, "mean_absolute_difference_in_changes_between_members_as_percent_of_their_mean_size": 82.4}, "LDA against r²SCAN+rVV10": {"on_each_member's_sign": {"agree": 4, "disagree": 0}, "on_each_pair's_order": {"agree": 6, "disagree": 0}, "mean_difference": 0.58, "mean_absolute_difference_as_percent_of_the_mean_size": 15.9, "mean_absolute_difference_in_changes_between_members_as_percent_of_their_mean_size": 38.2}, "HSE06 against r²SCAN+rVV10": {"on_each_member's_sign": {"agree": 4, "disagree": 0}, "on_each_pair's_order": {"agree": 5, "disagree": 0, "too_close_to_tell": 1}, "mean_difference": 0.12, "mean_absolute_difference_as_percent_of_the_mean_size": 3.3, "mean_absolute_difference_in_changes_between_members_as_percent_of_their_mean_size": 13.2}}}, {"quantity": "the wurtzite phase's thickness coupling kt², in %", "methods_and_checks": ["DFT, for one domain at 0 K, from structures that the learned potential PET-MAD proposed. Each functional has its own relaxations. Against measurements, the coupling of stress-free cells in r²SCAN+rVV10 had errors of −4 to +94% (7 values) in AlN and its alloys."], "members": [{"member": "n = 0 (Al48N48)", "r²SCAN+rVV10": 6.8, "r²SCAN": 6.4, "PBEsol": 7.6, "LDA": 7.9, "HSE06": 7.1}, {"member": "n = 4 (Al44B4N48)", "r²SCAN+rVV10": 5.7, "r²SCAN": 5.3, "PBEsol": 6.6, "LDA": 7.0, "HSE06": 6.1}, {"member": "n = 8 (Al40B8N48)", "r²SCAN+rVV10": 5.4, "r²SCAN": 5.1, "PBEsol": 6.5, "LDA": 6.9, "HSE06": 5.9}, {"member": "n = 12 (Al36B12N48)", "r²SCAN+rVV10": 5.9, "r²SCAN": 5.4, "PBEsol": 7.7, "LDA": 7.7, "HSE06": 6.3}], "agreement": {"margin": 0.15, "all methods": {"on_each_member's_sign": {"agree": 4, "disagree": 0}, "on_each_pair's_order": {"agree": 3, "disagree": 0, "too_close_to_tell": 3}}, "r²SCAN against r²SCAN+rVV10": {"on_each_member's_sign": {"agree": 4, "disagree": 0}, "on_each_pair's_order": {"agree": 5, "disagree": 0, "too_close_to_tell": 1}, "mean_difference": -0.4, "mean_absolute_difference_as_percent_of_the_mean_size": 6.7, "mean_absolute_difference_in_changes_between_members_as_percent_of_their_mean_size": 13.6}, "PBEsol against r²SCAN+rVV10": {"on_each_member's_sign": {"agree": 4, "disagree": 0}, "on_each_pair's_order": {"agree": 4, "disagree": 0, "too_close_to_tell": 2}, "mean_difference": 1.15, "mean_absolute_difference_as_percent_of_the_mean_size": 19.3, "mean_absolute_difference_in_changes_between_members_as_percent_of_their_mean_size": 72.7}, "LDA against r²SCAN+rVV10": {"on_each_member's_sign": {"agree": 4, "disagree": 0}, "on_each_pair's_order": {"agree": 5, "disagree": 0, "too_close_to_tell": 1}, "mean_difference": 1.43, "mean_absolute_difference_as_percent_of_the_mean_size": 23.9, "mean_absolute_difference_in_changes_between_members_as_percent_of_their_mean_size": 52.3}, "HSE06 against r²SCAN+rVV10": {"on_each_member's_sign": {"agree": 4, "disagree": 0}, "on_each_pair's_order": {"agree": 6, "disagree": 0}, "mean_difference": 0.4, "mean_absolute_difference_as_percent_of_the_mean_size": 6.7, "mean_absolute_difference_in_changes_between_members_as_percent_of_their_mean_size": 13.6}}}, {"quantity": "the wurtzite phase's C33, in GPa", "methods_and_checks": ["DFT, for one domain at 0 K, from structures that the learned potential PET-MAD proposed. Each functional has its own relaxations. Against measurements, the stiffness of stress-free cells in r²SCAN+rVV10 had errors of −16 to +14% (19 values) in AlN and its alloys."], "members": [{"member": "n = 0 (Al48N48)", "r²SCAN+rVV10": 384.0, "r²SCAN": 384.0, "PBEsol": 354.0, "LDA": 371.0, "HSE06": 381.0}, {"member": "n = 4 (Al44B4N48)", "r²SCAN+rVV10": 398.0, "r²SCAN": 397.0, "PBEsol": 369.0, "LDA": 386.0, "HSE06": 396.0}, {"member": "n = 8 (Al40B8N48)", "r²SCAN+rVV10": 409.0, "r²SCAN": 407.0, "PBEsol": 381.0, "LDA": 399.0, "HSE06": 408.0}, {"member": "n = 12 (Al36B12N48)", "r²SCAN+rVV10": 422.0, "r²SCAN": 421.0, "PBEsol": 391.0, "LDA": 412.0, "HSE06": 422.0}], "agreement": {"margin": 1.5, "all methods": {"on_each_member's_sign": {"agree": 4, "disagree": 0}, "on_each_pair's_order": {"agree": 6, "disagree": 0}}, "r²SCAN against r²SCAN+rVV10": {"on_each_member's_sign": {"agree": 4, "disagree": 0}, "on_each_pair's_order": {"agree": 6, "disagree": 0}, "mean_difference": -1.0, "mean_absolute_difference_as_percent_of_the_mean_size": 0.2, "mean_absolute_difference_in_changes_between_members_as_percent_of_their_mean_size": 4.8}, "PBEsol against r²SCAN+rVV10": {"on_each_member's_sign": {"agree": 4, "disagree": 0}, "on_each_pair's_order": {"agree": 6, "disagree": 0}, "mean_difference": -29.5, "mean_absolute_difference_as_percent_of_the_mean_size": 7.3, "mean_absolute_difference_in_changes_between_members_as_percent_of_their_mean_size": 8.0}, "LDA against r²SCAN+rVV10": {"on_each_member's_sign": {"agree": 4, "disagree": 0}, "on_each_pair's_order": {"agree": 6, "disagree": 0}, "mean_difference": -11.2, "mean_absolute_difference_as_percent_of_the_mean_size": 2.8, "mean_absolute_difference_in_changes_between_members_as_percent_of_their_mean_size": 8.8}, "HSE06 against r²SCAN+rVV10": {"on_each_member's_sign": {"agree": 4, "disagree": 0}, "on_each_pair's_order": {"agree": 6, "disagree": 0}, "mean_difference": -1.5, "mean_absolute_difference_as_percent_of_the_mean_size": 0.4, "mean_absolute_difference_in_changes_between_members_as_percent_of_their_mean_size": 8.0}}}]}